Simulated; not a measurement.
{"formula": "V2Mn", "space_group": "Cmcm", "property": "electric field gradients and quadrupole couplings", "method": {"name": "r²SCAN", "program": "dft", "known_error": "In our tests on 74 crystals, none a known magnet or with a U, 83 quadrupole couplings lay typically 10% from the measured ones, but small ones can be far off, and in four salts with nearly degenerate d orbitals Fe's Mössbauer splittings were mostly 1.6 to 3 times too large."}, "notes": ["The gradients are for atoms at rest. Vzz is the tensor's principal value of largest size. A coupling is the size of eQVzz/h, for the isotope's tabulated quadrupole moment Q (Stone, IAEA, INDC(NDS)-0833, 2021). A site's number counts its element's sites in the structure's order.", "The gradients are those of the magnetic state, whose order, uneven filling of the orbitals or slight distortion can give a site a gradient or an asymmetry that the structure's symmetry forbids. Where it makes a site's atoms differ, the largest is given. An NQR line leaves out the hyperfine field of that order, which would split it.", "The remaining notes are on the crystal's structure and ground state.", "r²SCAN can give a metal moments that are too large, or that the real one lacks, and can choose the wrong order."], "caution": "Some of these results are doubtful; see the notes after them.", "values": {"sites": {"V1": {"Vzz_1e21_V_per_m2": 0.37, "asymmetry": 0.03, "Vzz_axis": "along a", "isotope": "51V", "quadrupole_coupling_size_MHz": 0.463, "highest_NQR_line_MHz": 0.099}, "V2": {"Vzz_1e21_V_per_m2": -1.35, "asymmetry": 0.39, "Vzz_axis": "along a", "isotope": "51V", "quadrupole_coupling_size_MHz": 1.7, "highest_NQR_line_MHz": 0.358}, "Mn": {"Vzz_1e21_V_per_m2": 1.2, "asymmetry": 0.31, "isotope": "55Mn", "quadrupole_coupling_size_MHz": 9.57, "highest_NQR_line_MHz": 2.82}}}, "structure": {"cell": {"a": 2.92, "b": 12.689, "c": 4.078}, "sites": [["V", "4c", 0, 0.0818, 0.25], ["V", "4c", 0, 0.7525, 0.25], ["Mn", "4c", 0, 0.4185, 0.25]], "relaxed_in": "r²SCAN", "starting_structure": "a calculated one from the Alexandria database"}, "ground_state": {"method": "r²SCAN", "program": "dft", "energy_above_hull_meV_per_atom": 14, "magnetic_order": "ferrimagnetic", "kind_of_order_is_decided_in_this_method": false}, "notes_on_the_results": {"notes": ["By Löwdin's projections, V1's d orbitals hold 3.96 electrons, and dxy + dx²−y² − (dxz + dyz)/2 − dz² is +0.01, with z along the axis of Vzz; V2's d orbitals hold 4.04 electrons, and dxy + dx²−y² − (dxz + dyz)/2 − dz² is −0.04, with z along the axis of Vzz. These counts move charge from anions to cations, so they compare only between sites with like neighbours, and to about 0.03 electron. A positive imbalance makes Vzz more positive, but uneven p orbitals, which aren't counted, often outweigh it.", "At Mn, a coarser mesh of k-points may change the gradient by up to a quarter, or by 0.04 × 10²¹ V/m² where it is small."]}, "run_times": {"this_property": ["r²SCAN single point with electric field gradients, 2 runs (6 atoms, spin-polarised): 35 s (2,500 k-points) and 2.5 min (5,390 k-points) on 16 vCPUs.", "r²SCAN single point (6 atoms, 1,120 k-points, spin-polarised): 3.3 min on 4 vCPUs (Intel Xeon).", "Together these used 63 vCPU-minutes."]}}